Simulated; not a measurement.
{"formula": "BiTaO4", "space_group": "P-1", "property": "surface energy and band edges", "of": {"face": "(0 1 -1)", "termination": "O, with O at 0.58 Å and TaO at 1.20 Å beneath it as cut"}, "method": {"name": "r²SCAN on a slab, with HSE06 for the band edges that are marked so", "program": "dft", "known_error": "In our tests on ten faces, ionisation energies were on average 0.4 eV off in HSE06 and 0.8 in r²SCAN, and up to 1.1 and 1.7 too low (MgO), and seven faces' affinities 0.3 and 0.4 eV off on average, and up to 0.9 and 1.2; the surface energy is untested."}, "notes": ["The band edges are the crystal's own, and leave out the face's states in the gap.", "The cut isn't flat, but goes round some atoms.", "The cut breaks 11.1 Bi–O (2.17 to 2.43 Å) and 3.7 Ta–O (2.07 Å) bonds per nm², for the two new faces together.", "The slab is bare and stoichiometric. A learned potential (PET-OMat) chose its cut and starting positions, from which r²SCAN relaxed it, with its middle held. A reconstruction may have been missed.", "The remaining notes are on the crystal's structure and ground state.", "A real form can lie above another if it is made at high pressure or temperature. DFT can also misrank two forms, as r²SCAN puts rutile above anatase, and hcp Co above bcc.", "With spin–orbit coupling a gap in r²SCAN is usually too narrow, so it needn't be nearer the real one than the gap without."], "caution": "The crystal's structure or ground state is in some doubt; see the notes after the results.", "structure": {"cell": {"a": 5.59, "b": 7.694, "c": 7.805, "alpha": 102.68, "beta": 90.16, "gamma": 93.5}, "sites": [["Bi", "2i", 0.2136, 0.1664, 0.384], ["Bi", "2i", 0.2678, 0.1187, 0.8789], ["Ta", "2i", 0.2585, 0.675, 0.3097], ["Ta", "2i", 0.2752, 0.6568, 0.8083], ["O", "2i", 0.0449, 0.8479, 0.8551], ["O", "2i", 0.0629, 0.8928, 0.3271], ["O", "2i", 0.0575, 0.4556, 0.781], ["O", "2i", 0.2075, 0.6705, 0.5493], ["O", "2i", 0.3408, 0.6838, 0.0531], ["O", "2i", 0.4253, 0.4522, 0.2705], ["O", "2i", 0.4559, 0.1662, 0.6359], ["O", "2i", 0.4893, 0.1058, 0.1783]], "relaxed_in": "r²SCAN", "starting_structure": "a calculated one from the Materials Project", "slab": {"atoms": 72, "thickness_A": 18.1, "surface_cell": {"a": 5.59, "b": 9.68, "gamma": 87.1}}}, "values": {"surface_energy_J_per_m2": 1.07, "ionisation_energy_eV": 6.98, "electron_affinity_eV": 3.58, "ionisation_energy_hse06_eV": 7.49, "electron_affinity_hse06_eV": 3.29, "gap_at_face_eV": 3.03, "empty_surface_states_below_conduction_bottom_eV": 0.37, "tensile_surface_stress_averaged_over_directions_N_per_m": 0.4, "outer_atoms_move_out_from_slab_middle_A": {"O": -0.59}}, "ground_state": {"method": "r²SCAN", "program": "dft", "energy_above_hull_meV_per_atom": 9, "magnetic_order": "none"}, "notes_on_the_results": {"notes": ["The values leave out spin–orbit coupling, which takes the crystal's gap from 3.39 to 3.05 eV, and can move both band edges.", "Another cut of this face gives 1.12 J/m².", "The remaining notes are on the crystal's structure and ground state.", "The crystal lies 9 meV per atom above another structure of this formula, a measured one (COD 1532721) in space group Pnna.", "Without spin–orbit coupling, a wide gap in r²SCAN of an oxide of Bi is typically within about 10% of the measured edge of absorption."]}, "run_times": {"this_property": ["The learned potential PET-OMat, first guess at the structure, which DFT may not use (24 atoms): 10 s on 4 vCPUs (Intel Xeon).", "The learned potential PET-OMat, screening and relaxations of candidate slabs, 4 runs: from 4.1 min (at most 128 atoms, 1 face) to 13 min (at most 128 atoms, 15 faces) on 16 vCPUs (AMD EPYC), summing to 26 min.", "r²SCAN relaxation in a fixed cell, 9 runs (cell with vacuum): from 24 s (48 atoms, 9 k-points, 7 steps) to 71 s (72 atoms, 6 k-points, 13 steps) on 16 vCPUs, summing to 6.2 min.", "r²SCAN single point, 14 runs: from 7 s (24 atoms, 48 k-points) to 35 s (72 atoms, 12 k-points, cell with vacuum) on 16 vCPUs, summing to 4.3 min.", "r²SCAN single point, 2 runs: 27 s (24 atoms, 48 k-points) and 33 s (48 atoms, 12 k-points, cell with vacuum) on 4 vCPUs.", "r²SCAN single point with band energies, 4 runs (72 atoms, 12 k-points, cell with vacuum): from 49 s to 65 s (both of those: bands at 29 k-points) on 16 vCPUs (AMD EPYC), summing to 3.7 min.", "r²SCAN single point with band energies, 2 runs (24 atoms, bands at 1 k-point): 12 s (18 k-points) and 13 s (24 k-points) on 4 vCPUs (AMD EPYC).", "HSE06 single point with band energies (24 atoms, 18 k-points, bands at 4 k-points): 16 s on 16 vCPUs (AMD EPYC 9R05).", "HSE06 single point, 4 runs (48 atoms, 6 k-points, cell with vacuum): 12 to 23 min each on 16 vCPUs (AMD EPYC), summing to 66 min.", "Together these used 29 vCPU-hours.", "These runs were for 5 cuts of its faces together."]}}